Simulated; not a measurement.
{"formula": "MoP3O9", "space_group": "Cc", "property": "band gap and magnetic moments under pressure", "method": {"name": "r²SCAN+U (U = 2.7 eV on Mo), from cells of slightly less and more volume with the shape and atoms relaxed, at 0 K", "program": "dft", "known_error": "In our tests of r²SCAN on nine mostly stiff crystals without moments, the gap's dE/d ln V was on average 1.0 eV from the measured one and its dE/dP 7 meV per GPa, though a soft crystal's error per GPa can be many times that, and those tests say nothing of a magnet's slopes."}, "notes": ["The remaining notes are on the crystal's structure and ground state.", "A crystal with this formula and space group has been made, but this one began from another, predicted structure, and needn't have the same arrangement of atoms.", "The gap in r²SCAN+U may be too narrow, but a U on Mo or W can also open a gap in a crystal that is really a metal.", "r²SCAN+U can choose the wrong magnetic order, or give one to a crystal that really has none."], "caution": "Some of these results are doubtful; see the notes after them.", "structure": {"cell": {"a": 13.559, "b": 6.617, "c": 9.655, "beta": 126.93}, "sites": [["Mo", "4a", 0, 0.2376, 0], ["P", "4a", 0.1431, 0.1031, 0.8269], ["P", "4a", 0.2429, 0.4339, 0.7327], ["P", "4a", 0.3554, 0.0854, 0.6717], ["O", "4a", 0.0369, 0.1184, 0.8343], ["O", "4a", 0.1284, 0.0379, 0.1958], ["O", "4a", 0.1551, 0.4207, 0.0955], ["O", "4a", 0.171, 0.3218, 0.7926], ["O", "4a", 0.2677, 0.0587, 0.0115], ["O", "4a", 0.2657, 0.2678, 0.6349], ["O", "4a", 0.3605, 0.4892, 0.3913], ["O", "4a", 0.3911, 0.0218, 0.3312], ["O", "4a", 0.4566, 0.158, 0.6659]], "relaxed_in": "r²SCAN+U (U = 2.7 eV on Mo)", "starting_structure": "a calculated one from the Alexandria database"}, "values": {"gap_slope_with_pressure_meV_per_GPa": null, "gap_slope_with_log_volume_eV": null, "least_direct_gap_slope_with_log_volume_eV": -3.6, "log_moment_slope_with_log_volume": 0.0, "hydrostatic_bulk_modulus_GPa": 51.0}, "ground_state": {"method": "r²SCAN+U", "program": "dft", "energy_above_hull_meV_per_atom": 7, "band_gap_eV": 4.51, "magnetic_order": "ferromagnetic", "kind_of_order_is_decided_in_this_method": false}, "notes_on_the_results": {"notes": ["With 2% less and more volume (steps of 0.02 in ln V), and the shape and atoms relaxed, in the same magnetic order, the pressure changes by +1.04 and −1.01 GPa, which is a bulk modulus of 51.0 GPa. Each 1% of volume changes a by 0.34%, b by 0.16% and c by 0.40%, and the angles too.", "The r²SCAN+U gap changes by +25 meV when squeezed and by −86 meV when stretched. Those make no single slope, as the bottom of the conduction bands moves to another k-point when squeezed. The squeezed side alone gives a dE/d ln V of −1.24 eV and the stretched side −4.28, and neither counts as a result.", "The least direct gap changes by +68 meV when squeezed and by −76 meV when stretched, so its dE/d ln V is −3.60 eV and its dE/dP is 70.6 meV per GPa.", "The integral of the spin density's size, which is 0.24 μB per atom, changes by 0.00% when squeezed and by −0.01% when stretched, so d ln m/d ln V is 0.00. The net moment doesn't change.", "The remaining notes are on the crystal's structure and ground state.", "The crystal lies 7 meV per atom above another structure of this formula, a measured one (COD 1001602) in space group Cc too but with its atoms arranged differently.", "The magnetic order is undecided, since the lowest states are too close to rank with confidence.", "The gap depends on the order: in r²SCAN+U and on the same k-points, another state, with opposed spins and no net moment, has a gap that is 0.09 eV wider."]}, "run_times": {"this_property": ["r²SCAN+U relaxation in a fixed cell, 7 runs (26 atoms, 120 k-points, spin-polarised): from 98 s (7 steps) to 4.0 min (6 steps) on 16 vCPUs (Intel Xeon), summing to 17 min.", "r²SCAN+U single point with band energies, 3 runs (26 atoms, 120 k-points, bands at 49 k-points, spin-polarised): 36 to 96 s each on 16 vCPUs, summing to 3.2 min.", "Together these used 5.5 vCPU-hours."]}}